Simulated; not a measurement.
{"formula": "TbPdSn", "space_group": "Pnma", "property": "Mössbauer parameters", "of": {"nucleus": "119Sn"}, "method": {"name": "r²SCAN", "program": "our DFT code", "known_error": "In our tests its isomer shifts missed 27 measured ones by 0.12 mm/s on average, and its splittings were typically a quarter off, and too large for tin(II)."}, "notes": ["The parameters are for atoms at rest. Velocities are for the γ ray of 23.87 keV. The splitting has the sign of eQVzz, for the excited level's tabulated quadrupole moment Q of −132 mb (Stone, IAEA, INDC(NDS)-0833, 2021).", "The isomer shift is against CaSnO₃ or SnO₂, from the density at the nucleus by a straight line that is fitted to the measured shifts of 27 sites. How well it ranks similar crystals hasn't been tested. Any hyperfine field from the 4f moments of Tb is left out.", "Spin–orbit coupling is left out, which can move the gradients at and beside Sn. In our tests it moved some heavy elements' by next to nothing, and Bi's in Bi₂Se₃ by over half.", "The remaining notes are on the crystal's structure and ground state.", "A real form can lie above another if it is made at high pressure or temperature. DFT can also misrank two forms, as r²SCAN puts rutile above anatase, and hcp Co above bcc.", "Tb is calculated as trivalent, with its 4f electrons held in the core, so their moment and levels are left out. Its PAW file is pslibrary's, regenerated with an added f projector that was set by agreement with VASP.", "The ground state's values with spin–orbit coupling are our DFT code's without it, plus the changes that VASP finds in r²SCAN, since our DFT code can't add it with our PAW files that hold 4f electrons in the core."], "structure": {"cell": {"a": 7.237, "b": 4.624, "c": 7.926}, "sites": [["Tb", "4c", 0.0097, 0.25, 0.2069], ["Pd", "4c", 0.2975, 0.25, 0.9166], ["Sn", "4c", 0.195, 0.25, 0.588]], "relaxed_in": "r²SCAN", "starting_structure": "a calculated one from the Materials Project"}, "values": {"sites": {"Sn": {"isomer_shift_mm_per_s": 1.67, "quadrupole_splitting_mm_per_s": -0.95, "Vzz_1e21_V_per_m2": 11.5, "asymmetry": 0.01, "Vzz_axis": "at 84° to its shortest bond (to Pd)"}}}, "ground_state": {"method": "r²SCAN", "program": "our DFT code", "energy_above_hull_meV_per_atom": 7, "magnetic_order_without_4f_moments": "none"}, "notes_on_the_results": {"notes": ["By Löwdin's projections, Sn's valence shell holds 1.34 s and 3.14 p electrons, of which the p orbital along the axis of Vzz holds 0.98 electrons, and the two across it 1.08 each on average. These counts move charge from anions to cations, so they compare only between sites with like neighbours, and to about 0.03 electron. In our tests an imbalance of under 0.2 electron followed the gradient poorly. In a few test crystals an s electron was worth about +3.6 mm/s of shift, and a p electron −0.4.", "The remaining notes are on the crystal's structure and ground state.", "The crystal lies 7 meV per atom above another structure of this formula, one built by analogy with a form of TbPtSn, in space group P-62m."]}, "run_times": {"this_property": ["Our DFT code, r²SCAN single point with electric field gradients (12 atoms, 672 k-points): 25 s on 16 vCPUs (AMD EPYC).", "Our DFT code, r²SCAN single point with electric field gradients (12 atoms, 320 k-points): 38 s on 4 vCPUs (AMD EPYC).", "Our DFT code, r²SCAN single point (12 atoms, 320 k-points): 48 s on 4 vCPUs (AMD EPYC).", "Together these used 12 vCPU-minutes."]}}